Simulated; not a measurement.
{"molecule": "As(NHMe)3", "what": "How tris(methylamino)arsine ionises, takes up an electron and breaks into ions, in the gas", "formula": "C3H12AsN3", "ligands": {"NHMe": "methylamido"}, "about": "Each species is calculated as one molecule in vacuum, in its lowest form found. Molecules are chosen to fill series, and some have never been made.", "series": ["The ions of M(NHMe)3, in the gas", "The ions of AsX3, in the gas", "The ions of AsH₃₋ₙ(NHMe)ₙ, in the gas", "The ions of AsMe₃₋ₙ(NHMe)ₙ, in the gas", "The ions of AsCl₃₋ₙ(NHMe)ₙ, in the gas", "Ions by the loss of NHMe from M(NHMe)3, in the gas", "Ions by the loss of X from AsX3, in the gas", "Ions by the loss of NHMe from AsH₃₋ₙ(NHMe)ₙ, in the gas"], "method": {"program": "PySCF 2.15.1, with density fitting. Our own code converges most of its orbitals, by direct minimisation, moves the atoms, and does some of its sums in a faster order.", "structures": "Relaxed in ωB97X-D3(BJ) and def2-TZVP (def2-SVP on C and H past 12 atoms), with core potentials beyond Kr, and with diffuse s and p functions for an anion. Differences of its forces gave the harmonic vibrations. Hirshfeld's charges and spins rest on spherical, spin-restricted Hartree–Fock atoms in their ground configurations, with fractional fillings.", "search": "A neutral's shapes, conformers and spins were searched with the learned potential OrbMol-v2, and then with DFT. Each ion was relaxed in its likely spins, first in def2-SVP, from the neutral's structure, from forms that the potential proposed and, with up to 8 atoms, from stretched and bent ones. It's the lowest form that any start reached, even if its bonds changed. Other isomers weren't searched for, and may lie lower.", "energies": "Differences of single points on those structures, with all electrons and scalar relativity (X2C), in x2c-TZVPPall with diffuse s, p and d functions (on H, x2c-TZVPall with a diffuse s). Each electronic state is the lowest found in ωB97X-D3(BJ), and the other methods start from it. Open shells are unrestricted, and so is a singlet where that was found to lower it. The main method is ωB97M-V, whose VV10 term is added after convergence, and B2GP-PLYP is a double hybrid. Each species has the spin that is lowest in ωB97M-V, unless all three other functionals put another lower. PBE0, and r²SCAN more so, tend to spread a hole or an extra electron too widely, which makes such ions too stable. An anion counts only if it holds its electron, in ωB97M-V and at its own structure, since the energy of one that doesn't depends on the basis.", "CCSD(T)": "On BHandHLYP's determinant of the same state, in x2c-QZVPPall with diffuse s to f functions (on H, x2c-TZVPPall with diffuse s and p). The empty orbitals are cut to the natural ones with fillings over about 10⁻⁴, and MP2 adds the rest. The valence is correlated, with the outer core of groups 1 to 12 and the filled d shell of groups 13 and 14. It isn't extrapolated to a complete basis.", "shared_terms": "Every method's value includes the same spin–orbit shift, from two-component X2C with Boettger's screening, in a split-valence basis, with 30% exact and 70% non-collinear Slater exchange, whose spin part is scaled where a transition metal's spin would otherwise change. In tests that scaling itself lowered a state by up to 0.14 eV (2% of an ionisation energy), and which states had it isn't recorded. The shift can also miss much of a degenerate level's lowering, which matters most in small radicals of heavy metals. Adiabatic values and thresholds are for 0 K, with the same unscaled zero-point energies. Vertical ones have none. An affinity is positive where the anion lies below the neutral.", "neutrals_whose_search_was_refined_in_PBE0-D3(BJ)_in_dft": ["As(NHMe)3", "As(NHMe)2", "NHMe"]}, "checks_against_measurements": ["On 58 measured vertical ionisation energies of main-group molecules (all closed-shell, and mostly halides, hydrides and organics), ωB97M-V is off by a mean of 0.14 eV (1.3%), which passes the limit of 3% that was set beforehand, as do its trends. It had no case like this one, so this counts as unchecked.", "On 34 measured adiabatic ionisation energies of main-group molecules (mostly small hydrides, halides and alkyls, and none of Ga, In, Sn or Zn), ωB97M-V is off by a mean of 0.16 eV (1.6%), which passes the limit of 3% that was set beforehand, as do its trends. It had no case like this one, so this counts as unchecked.", "On 16 measured thresholds of dissociative ionisation (of halomethanes, three hydrides and three carbonyls), ωB97M-V is off by a mean of 0.25 eV (2.1%), which passes the limit of 3% that was set beforehand, as do its trends. It had no case like this one, so this counts as unchecked.", "Vertical affinities and the other thresholds have no check of their own."], "check_of_the_search": "120 of these molecules, of up to 25 atoms, were drawn at random and calculated again from other starts, with twice the search. Of 63 main-group ones, 59 kept their ionisation energies and adiabatic affinity within 0.05 eV (about 0.5% of an ionisation energy), and in 1 a value changed by over 0.2 eV or only one search found the ion. Of 57 with a transition metal, 54 kept their ionisation energies and adiabatic affinity within 0.05 eV (about 0.5% of an ionisation energy), and in none a value changed by over 0.2 eV or only one search found the ion.", "check_in_a_second_code": "Psi4 1.11 repeated ωB97M-V's single points for 56 small molecules drawn at random, from its own first guess and with no search for the electronic state. Of 99 adiabatic ionisation energies and affinities, 88 agree within 0.02 eV (about 0.2% of an ionisation energy, or 1% of an affinity), and 9 differ by over 0.1 eV. In 8 of those Psi4's total energies are the higher, as they would be if it stopped in a higher state. The median difference is 0.3 meV. ", "ionisation": {"vertical_ionisation_energy": {"eV": {"ωB97M-V": 8.18, "PBE0-D3(BJ)": 7.9, "r²SCAN-D4": 7.66, "B2GP-PLYP-D3(BJ)": 8.18, "CCSD(T)": 8.26}, "agreement": "They agree on its sign, and span 0.60 eV (7% of ωB97M-V's).", "of_which_eV": {"spin–orbit": 0.0}}, "adiabatic_ionisation_energy": {"eV": {"ωB97M-V": 7.64, "PBE0-D3(BJ)": 7.38, "r²SCAN-D4": 7.26, "B2GP-PLYP-D3(BJ)": 7.52, "CCSD(T)": 7.67}, "agreement": "They agree on its sign, and span 0.41 eV (5% of ωB97M-V's).", "of_which_eV": {"zero-point": 0.0, "spin–orbit": 0.0}}, "the_ion's_relaxation_from_the_neutral's_structure_in_ωB97M-V_eV": -0.54, "the_orbital_that_is_emptied_in_ωB97M-V": {"percent_on": {"N 2p": 60, "As 4p": 18, "H 1s": 8, "As 4s": 7}, "rms_radius_Å": 1.9, "without_that_electron_it_is_a": "doublet"}}, "attachment": {"notes": ["At the neutral's structure, As(NHMe)3⁻ isn't bound in these calculations, so no vertical affinity is given.", "No form of As(NHMe)3⁻ was found that holds its electron and lies less than 1 eV above As(NHMe)3, in ωB97X-D3(BJ) and without zero-point energy."]}, "breaking": {"a_threshold_is": "The least energy that an electron has to bring, for two parts at rest in their lowest forms. An ion can appear later than that, since no barrier or rate of breaking is calculated, and attachment happens only at the molecule's resonances, which aren't calculated either. A negative threshold means that the step gives out energy. To break a bond into neutrals or an ion pair, an electron usually has to excite the molecule first, which can take several eV more than the energy given. Only the breaks that are listed were calculated, and another, such as one within a ligand or the loss of H2 or HX, may need less.", "breaks": [{"parts": [{"species": "As(NHMe)2", "name": "bis(methylamido)arsenic", "spins": {"As(NHMe)2": "doublet", "As(NHMe)2⁺": "singlet", "As(NHMe)2⁻": "singlet"}, "in_ωB97M-V_eV": {"adiabatic ionisation energy": 5.87, "adiabatic electron affinity": 0.81}}, {"species": "NHMe", "name": "methylaminyl radical", "spins": {"NHMe": "doublet", "NHMe⁺": "singlet", "NHMe⁻": "singlet"}, "in_ωB97M-V_eV": {"adiabatic ionisation energy, to NHMe⁺ (rearranged)": 5.94, "adiabatic electron affinity": 0.39}, "notes": ["NHMe⁺ has 1 stretched or broken C–H bond (2.00 Å) and 1 new N–H contact at a bonding distance (1.02 Å).", "In the search's def2-SVP, the lowest form with the neutral's bonds is a triplet 3.9 eV higher, which may not be a minimum."]}], "thresholds": [{"bond dissociation energy at 0 K": "As(NHMe)3 → As(NHMe)2 + NHMe", "eV": {"ωB97M-V": 2.75, "PBE0-D3(BJ)": 2.63, "r²SCAN-D4": 2.5, "B2GP-PLYP-D3(BJ)": 2.74, "CCSD(T)": 2.83}, "agreement": "They agree on its sign, and span 0.33 eV (12% of ωB97M-V's).", "of_which_eV": {"zero-point": -0.18, "spin–orbit": 0.0}}, {"dissociative ionisation": "e⁻ + As(NHMe)3 → As(NHMe)2⁺ + NHMe + 2 e⁻", "eV": {"ωB97M-V": 8.62, "PBE0-D3(BJ)": 8.54, "r²SCAN-D4": 8.38, "B2GP-PLYP-D3(BJ)": 8.55, "CCSD(T)": 8.68}, "agreement": "They agree on its sign, and span 0.30 eV (3% of ωB97M-V's).", "of_which_eV": {"zero-point": -0.12, "spin–orbit": 0.0}, "dissociation_energy_of_As(NHMe)3⁺_into_these_in_ωB97M-V_eV": 0.98}, {"dissociative ionisation": "e⁻ + As(NHMe)3 → As(NHMe)2 + NHMe⁺ (rearranged) + 2 e⁻", "eV": {"ωB97M-V": 8.69, "PBE0-D3(BJ)": 8.73, "r²SCAN-D4": 8.7, "B2GP-PLYP-D3(BJ)": 8.7, "CCSD(T)": 8.79}, "agreement": "They agree on its sign, and span 0.10 eV (1% of ωB97M-V's).", "of_which_eV": {"zero-point": -0.04, "spin–orbit": 0.0}, "dissociation_energy_of_As(NHMe)3⁺_into_these_in_ωB97M-V_eV": 1.05}, {"dissociative attachment": "e⁻ + As(NHMe)3 → As(NHMe)2⁻ + NHMe", "eV": {"ωB97M-V": 1.93, "PBE0-D3(BJ)": 1.91, "r²SCAN-D4": 1.79, "B2GP-PLYP-D3(BJ)": 1.99, "CCSD(T)": 1.97}, "agreement": "They agree on its sign, and span 0.20 eV (10% of ωB97M-V's).", "of_which_eV": {"zero-point": -0.22, "spin–orbit": 0.0}}, {"dissociative attachment": "e⁻ + As(NHMe)3 → As(NHMe)2 + NHMe⁻", "eV": {"ωB97M-V": 2.36, "PBE0-D3(BJ)": 2.36, "r²SCAN-D4": 2.25, "B2GP-PLYP-D3(BJ)": 2.38, "CCSD(T)": 2.4}, "agreement": "They agree on its sign, and span 0.15 eV (6% of ωB97M-V's).", "of_which_eV": {"zero-point": -0.24, "spin–orbit": 0.0}}, {"ion pair": "e⁻ + As(NHMe)3 → As(NHMe)2⁻ + NHMe⁺ (rearranged) + e⁻", "eV": {"ωB97M-V": 7.88, "PBE0-D3(BJ)": 8.01, "r²SCAN-D4": 7.99, "B2GP-PLYP-D3(BJ)": 7.95, "CCSD(T)": 7.92}, "agreement": "They agree on its sign, and span 0.13 eV (2% of ωB97M-V's).", "of_which_eV": {"zero-point": -0.07, "spin–orbit": 0.0}}]}], "notes": ["In ωB97M-V the lowest dissociative ionisation here is e⁻ + As(NHMe)3 → As(NHMe)2⁺ + NHMe + 2 e⁻, at 8.62 eV. It's the lowest in the other methods too.", "In ωB97M-V the lowest dissociative attachment here is e⁻ + As(NHMe)3 → As(NHMe)2⁻ + NHMe, at 1.93 eV. It's the lowest in the other methods too."]}, "structures": [{"species": "As(NHMe)3", "spin": "singlet", "in_ωB97X-D3(BJ)": {"parts": [{"part": "As", "count": 1, "Hirshfeld_charge_e": 0.31}, {"part": "NHMe", "count": 1, "distances_Å": {"As–N": 1.853}, "Hirshfeld_charge_e": -0.1}, {"part": "NHMe", "count": 2, "distances_Å": {"As–N": 1.837}, "Hirshfeld_charge_e": -0.1}], "angles_degrees": {"N–As–N": [91, 95, 106]}, "zero_point_energy_eV": 4.483, "atoms_Å": "As 0.000 0.000 0.000; C -2.620 0.075 1.004; N -1.395 -0.721 0.983; H -3.095 0.206 0.012; H -2.390 1.075 1.401; H -3.358 -0.390 1.677; H -1.568 -1.663 0.650; C 0.732 1.022 2.580; N 0.364 1.335 1.208; H 0.628 1.913 3.221; H 1.765 0.641 2.690; H 0.042 0.255 2.963; H 0.908 2.082 0.799; C 2.468 -1.348 -0.028; N 1.092 -1.411 0.446; H 2.473 -1.100 -1.102; H 2.961 -2.327 0.083; H 3.090 -0.592 0.490; H 1.026 -1.645 1.429"}}, {"species": "As(NHMe)3⁺", "spin": "doublet", "⟨S²⟩_in_ωB97M-V": 0.76, "starts_relaxed": {"by the learned potential": 28, "by DFT": 3}, "in_ωB97X-D3(BJ)": {"parts": [{"part": "As", "count": 1, "Hirshfeld_charge_e": 0.54, "Hirshfeld_spin": 0.33}, {"part": "NHMe", "count": 3, "distances_Å": {"As–N": 1.787}, "Hirshfeld_charge_e": 0.16, "Hirshfeld_spin": 0.22}], "angles_degrees": {"N–As–N": [103, 104, 105]}, "zero_point_energy_eV": 4.486, "atoms_Å": "As 0.000 0.000 0.000; C -0.124 1.197 2.571; N -0.830 0.850 1.334; H -0.593 2.091 3.008; H 0.924 1.440 2.343; H -0.144 0.385 3.313; H -1.807 0.597 1.439; C 0.819 2.697 -0.543; N 0.666 1.318 -1.017; H 0.945 3.346 -1.421; H -0.091 2.997 -0.008; H 1.690 2.829 0.118; H 1.401 1.010 -1.644; C -1.559 -0.418 -2.379; N -1.364 -0.684 -0.949; H -0.860 -0.978 -3.021; H -1.440 0.657 -2.567; H -2.586 -0.713 -2.639; H -1.589 -1.635 -0.676"}}], "run_times": ["ωB97X-D3(BJ) relaxations of a neutral species, with its vibrations, and its single points in four functionals and with spin–orbit coupling, and its ions at that structure, its Hartree–Fock orbitals and its dipole in small fields, in PySCF (19 atoms): 795 s on 8 vCPUs (AMD EPYC).", "CCSD(T) in a quadruple-zeta basis, in PySCF, 3 runs (19 atoms): 726 to 7,917 s each on 16 vCPUs (AMD EPYC, Intel Xeon).", "search over the ions' shapes, conformers and spins, with the learned potential OrbMol-v2, 3 runs (6 to 19 atoms): 38 to 126 s each on 4 vCPUs (AMD EPYC).", "ωB97X-D3(BJ) relaxations of a cation, with its vibrations, and its single points in four functionals and with spin–orbit coupling, in PySCF (19 atoms): 1,771 s on 8 vCPUs (AMD EPYC).", "ωB97X-D3(BJ) relaxations of an anion, in PySCF (19 atoms): 443 s on 8 vCPUs (AMD EPYC).", "ωB97X-D3(BJ) relaxations of a neutral species, with its vibrations, and its single points in four functionals and with spin–orbit coupling, and its ions at that structure, its Hartree–Fock orbitals and its dipole in small fields, in PySCF, 2 runs (6 to 13 atoms): 126 to 869 s each on 4 vCPUs (AMD EPYC).", "CCSD(T) in a quadruple-zeta basis, in PySCF, 6 runs (13 atoms): 136 to 887 s each on 8 vCPUs (AMD EPYC, Intel Xeon).", "ωB97X-D3(BJ) relaxations of a cation, with its vibrations, and its single points in four functionals and with spin–orbit coupling, in PySCF, 2 runs (6 to 13 atoms): 101 to 661 s each on 4 vCPUs (AMD EPYC).", "ωB97X-D3(BJ) relaxations of an anion, with its vibrations, and its single points in four functionals and with spin–orbit coupling, in PySCF, 2 runs (6 to 13 atoms): 78 to 852 s each on 4 vCPUs (AMD EPYC).", "CCSD(T) in a quadruple-zeta basis, in PySCF, 3 runs (6 atoms): 19 to 38 s each on 4 vCPUs (AMD EPYC)."]}